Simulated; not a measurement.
{"formula": "C10H24N2O4", "space_group": "C2/m", "property": "Bader charges", "method": {"name": "r²SCAN+rVV10, with Bader's analysis of the density", "program": "our DFT code", "known_error": "In our tests on over 100 crystals, our DFT code's and VASP's mean charges of an element differed by 0.01 e in the median, and by about 0.3 e at most, in perchlorates, where our DFT code's match a calculation with all the electrons."}, "notes": ["Sites are numbered by element in the order of the structure's list, and are given only where an element's atoms differ by 0.05 e or more.", "A Bader charge is not an oxidation state: in a salt it's usually smaller, and in an alloy it also counts how the atoms share the space.", "Our own script averages the atoms' charges, and gives any maximum of the density on a bond between two like atoms of a non-metal or metalloid to those atoms.", "The remaining notes are on the crystal's structure and ground state.", "In a crystal of molecules, the gap in r²SCAN+rVV10 was typically 35 to 45% narrower than by G₀W₀ in our tests."], "values": {"mean_charges_e": {"C": 0.4, "H": 0.15, "O": -1.28, "N": -1.17}, "charges_of_unlike_sites_e": {"C1": 1.73, "C2": 0.35, "C3": -0.05, "C4": -0.02, "H1": 0.51, "H2": 0.01, "H3": 0.04, "H4": 0.03, "H5": 0.01, "H6": 0.51, "H7": 0.02}, "mean_basin_volumes_Å3": {"C": 8.1, "H": 5.8, "O": 16.8, "N": 12.7}}, "structure": {"cell": {"a": 11.184, "b": 7.644, "c": 8.585, "beta": 113.65}, "sites": [["C", "4g", 0, 0.1023, 0], ["C", "4i", 0.2612, 0, 0.725], ["C", "4i", 0.388, 0, 0.6984], ["C", "8j", 0.181, 0.1639, 0.6511], ["H", "4i", 0.2141, 0, 0.9388], ["H", "4i", 0.3665, 0, 0.5627], ["H", "8j", 0.0538, 0.3839, 0.2444], ["H", "8j", 0.0929, 0.1653, 0.6763], ["H", "8j", 0.153, 0.167, 0.5139], ["H", "8j", 0.1495, 0.3873, 0.0329], ["H", "8j", 0.2373, 0.2817, 0.707], ["O", "8j", 0.0902, 0.1758, 0.9729], ["N", "4i", 0.2972, 0, 0.9136]], "relaxed_in": "r²SCAN+rVV10", "starting_structure": "a measured one from the Crystallography Open Database"}, "ground_state": {"method": "r²SCAN+rVV10", "program": "our DFT code", "energy_above_hull_meV_per_atom": 57, "magnetic_order": "none"}, "notes_on_the_results": {"notes": ["The basins leave out 7% of the cell, where the density is under 0.001 electrons per bohr³.", "The remaining notes are on the crystal's structure and ground state.", "Its volume ends 8% smaller and its cell's c ends 8% shorter than in the measured structure from which it began. The calculation leaves out thermal and zero-point expansion."]}, "run_times": {"this_property": ["Our DFT code, r²SCAN+rVV10 single point with Bader charges (40 atoms, 147 k-points): 17 s on 16 vCPUs (AMD EPYC)."]}}